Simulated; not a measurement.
{"formula": "Cu3VS4", "space_group": "P-43m", "property": "orbital make-up of the electronic states", "method": {"name": "r²SCAN, with Löwdin's projections of the states", "program": "our DFT code", "known_error": "In our tests on 61 crystals, our DFT code and VASP agreed within 0.05 eV on a centre and 1 point on a share nine times in ten, but another choice of orbitals often changes a share by 10 to 60% of itself, and typically moves a centre by 0.1 eV, or by 0.3 for an early metal's d and 0.7 for a metal's p."}, "notes": ["Our DFT code projects the states on free atoms' orbitals, made orthogonal by Löwdin's method, and our own script averages over energy, so counts and shares are approximate.", "A shell's centre is the mean energy of the middle 80% of its filled states, over all its element's atoms, and its marks are the means around their 10% and 90% points. Its count includes its share of the bonds, so a formally empty shell has one too.", "Energies are from the valence-band top, and states are counted down to −12 eV, or −17 for V 3d and S 3p. A shell may have gaps between its marks, so its centre is a mean and needn't be a level. Weight in a distant band can pull a mark far out, and the centre too.", "The shares of the highest filled and the lowest empty state are means over any states that are degenerate with them. Those within 0.3 eV can differ, since a flatter band nearby can outweigh that state.", "The rest of the states lies in shells that aren't named, such as most elements' outer s, or in no orbital, as between the atoms. Most metals' empty p shells aren't projected on, so their neighbours' counts and shares take in part of that weight.", "The remaining notes are on the crystal's structure and ground state.", "r²SCAN puts Cu's and Ag's filled d levels too high, so such a compound's gap is typically 0.6 to 1.1 eV too narrow, and can close."], "structure": {"cell": {"a": 5.377}, "sites": [["Cu", "3c", 0, 0.5, 0.5], ["V", "1b", 0.5, 0.5, 0.5], ["S", "4e", 0.2634, 0.2634, 0.2634]], "relaxed_in": "r²SCAN", "starting_structure": "a measured one from the Crystallography Open Database"}, "values": {"filled_shells": {"Cu 3d": {"electrons_per_atom": 9.6, "centre_eV": -2.52, "lower_mark_eV": -4.4, "upper_mark_eV": -1.1}, "V 3d": {"electrons_per_atom": 3.9, "centre_eV": -3.07, "lower_mark_eV": -7.0, "upper_mark_eV": -1.1}, "S 3p": {"electrons_per_atom": 4.7, "centre_eV": -3.84, "lower_mark_eV": -5.6, "upper_mark_eV": -0.9}}, "shares_within_0.3_eV_of_the_valence_band_top_percent": {"S 3p": 55, "Cu 3d": 42, "V 3d": 1, "the rest": 3}, "shares_within_0.3_eV_of_the_conduction_band_bottom_percent": {"V 3d": 65, "S 3p": 20, "Cu 3d": 10, "the rest": 5}, "shares_of_the_highest_filled_state_percent": {"S 3p": 57, "Cu 3d": 41, "the rest": 2}, "shares_of_the_lowest_empty_state_percent": {"V 3d": 60, "S 3p": 20, "Cu 3d": 11, "the rest": 9}}, "ground_state": {"method": "r²SCAN", "program": "our DFT code", "energy_above_hull_meV_per_atom": 0, "magnetic_order": "none"}, "run_times": {"this_property": ["Our DFT code, r²SCAN single point with density of states (8 atoms, 5×5×5 k-mesh, 11×11×11 k-mesh for the density of states): 10 s on 4 vCPUs (AMD EPYC)."]}}